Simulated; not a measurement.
{"formula": "Mg3Bi2", "space_group": "P-3m1", "property": "relaxed structure and ground state", "method": {"name": "PBE", "program": "dft", "in_general": "The crystal is relaxed with density functional theory in a plane-wave PAW code, using PBE, a GGA functional, with spin. DFT starts from a learned potential's guess (PET-MAD or PET-OMat) where that lies near the starting structure, and from the starting structure too where the guess goes far. A few collinear magnetic orders are tried wherever a moment survives, and the relaxation keeps the starting symmetry unless such an order lowers it. All this is at 0 K, for perfectly ordered crystals, without zero-point energy, spin–orbit coupling, a Hubbard U or long-range dispersion forces."}, "values": {"volume_Å3_per_atom": 28.64, "density_g_per_cm3": 5.69, "formation_energy_eV_per_atom": -0.224, "band_gap_eV": 0.0, "magnetic_order": "none"}, "structure": {"cell": {"a": 4.713, "c": 7.444}, "sites": [["Mg", "1a", 0, 0, 0], ["Mg", "2d", "1/3", "2/3", 0.3725], ["Bi", "2d", "1/3", "2/3", 0.7798]], "relaxed_in": "PBE", "starting_structure": "a calculated one from the Materials Project", "before_relaxation": {"space_group": "P-3m1", "cell": {"a": 4.676, "c": 7.407}, "sites": [["Mg", "1a", 0, 0, 0], ["Mg", "2d", "1/3", "2/3", 0.37], ["Bi", "2d", "1/3", "2/3", 0.777]]}}, "notes_on_the_results": {"notes": ["Relaxed Mg₃Bi₂: space group P-3m1, 5 atoms in the primitive cell, 28.64 Å³ per atom, 5.69 g/cm³", "Neighbours: Mg1 has 6 Bi at 3.18 Å [octahedron, angles 84 to 96°]. Mg2 has 4 Bi (3 at 2.95 and 1 at 3.03 Å) and 3 Mg at 3.32 Å. Bi has 7 Mg (3 at 2.95, 1 at 3.03 and 3 at 3.18 Å).", "Formation energy: −0.224 eV per atom, from hcp Mg (space group P6_3/mmc) and rhombohedral Bi (space group R-3m).", "Magnetism: no moments survive from a start with parallel spins.", "Band gap (PBE): none, as the valence and conduction bands overlap, by at least 0.16 eV. The density of states at the Fermi level, averaged over about 0.1 eV, is 0.06 per eV per atom."]}, "run_times": {"this_calculation": ["PBE single point, 4 runs (5 atoms): from 3 s (75 k-points, spin-polarised) to 9 s (288 k-points, light settings) on 4 vCPUs, summing to 21 s.", "PBE relaxation (5 atoms, 320 k-points, 5 steps): 5 s on 4 vCPUs (AMD EPYC).", "PBE single point with band energies, 3 runs (5 atoms, 450 k-points): from 4 s (bands at 21 k-points) to 8 s (bands at 191 k-points) on 4 vCPUs (AMD EPYC), summing to 17 s.", "PBE single point with band energies (5 atoms, 450 k-points, bands at 669 k-points): 12 s on 16 vCPUs (Intel Xeon).", "Together these used 6.1 vCPU-minutes."]}}